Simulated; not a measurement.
{"property": "hyperfine couplings of a paramagnetic defect, as ESR and ENDOR would see them", "host": "α-quartz SiO₂", "formula": "SiO2", "defect": "C on a site of O next to C on a site of Si", "symbol": "C_O–C_Si", "charge": -1, "spin_S": "1/2", "method": "Every coupling is calculated by DFT, and not measured, in the plane-wave PAW program VASP 6.6.1 (a patched build), with the tensors as in Szász, Hornos, Marsman and Gali (Phys. Rev. B 88, 075202). Each is under its method's name: the screened hybrid HSE06; DD-PBE0, an unscreened hybrid with a share of 1/ε∞ = 0.417 of exact exchange (with ε∞ from r²SCAN in our DFT code); the meta-GGA r²SCAN; or the GGA PBEsol. With less exact exchange a trapped carrier tends to spread further. The cell has 144 sites, on r²SCAN's lattice from our DFT code, with the Γ point alone, a cutoff of 400 eV and the PAW files C, O and Si_GW. The starting structure and the spin came from an earlier search over sites, shapes and spins, in r²SCAN and HSE06 in our DFT code. HSE06 relaxed it at that spin, aiming at forces under 0.05 eV/Å. Each method was then made self-consistent at that one structure and spin, from HSE06's orbitals. The contact term includes VASP's perturbative term for the core's polarisation at C and O, which VASP finds with a GGA's potential in every method. It leaves out the frozen core's polarisation at Si. The calculation is scalar-relativistic, with no spin–orbit coupling, and so has no g shift and no orbital term. It has no vibrations either. Nuclear spins, moments and abundances are from EasySpin's table, after Stone (IAEA INDC(NDS)-0658 and 0650).", "lab_check": "For nuclei other than transition-metal guests' own, the method passed its check against 73 measured couplings of 45 centres: HSE06's median error in a coupling's size was 7%, with 65 within 30%. DD-PBE0's was 7%, r²SCAN's 10% and PBEsol's 19%. HSE06's median error in 16 measured quadrupole couplings' sizes was 8%, and 58 of 71 centres had the point group of their source's model. Signs weren't checked, and many of the measured values were read from abstracts or from others' tables. Another 8 measured centres have no finished calculation.", "known_error": "In tests in HSE06 on a few centres, the largest coupling of the atom with the most spin changed by up to 7% in a cell twice as large (5 centres, in SiC, AlN, Si₃N₄ and HfO₂), by up to 3% with a higher cutoff and finer grids (9 centres), and by under 1% when relaxed further (10). In the first two of those tests, weaker couplings changed by up to 11% and 6%. All of those were at the Γ point. For five more centres in smaller cells of InGaZnO₄, In₂O₃ and ZnO, three of them at a mean-value point, the higher cutoff and finer grids changed none by over 4%. In narrower gaps the spin reaches further, and the errors are larger: for Se⁺ in Si, in PBEsol, 512 sites on a mesh changed the nearest Si's coupling by about 20%, and a weaker one by over a factor of two. Each PAW file was tested on a few small radicals or free ions, against all-electron X2C in PySCF in the same functional, with the coupling's operator by our own code. Each isotope below has VASP's error in a for the worst test with s-like spin, and for the worst with pure p or d spin, whose a comes from polarisation alone, where there was such a test. Those errors are percentages of the all-electron HSE06 value, and a positive one lies on the side away from zero. With p or d spin, much of r²SCAN's and PBEsol's difference from HSE06 in a is this error in the core's treatment, so b and the atoms' spins compare the functionals more fairly. The field gradients weren't tested in that way. Quadrupole couplings of B, Zn, Ga, Ge and In may be somewhat off. Searching 61 defects again, with three times the random moves, found a lower state at 7 of their 183 stable charges (4%).", "definitions": "Couplings are for H = S·A·I, with the state's whole spin S, and include the sign of the isotope's magnetic moment. The isotropic part a is the contact term. The axial part b is half of the dipolar principal value of largest size, so an axial tensor has a + 2b along its axis and a − b across it. At g = 2, 28.0 MHz splits a line by 1 mT. Vzz is the electric field gradient's principal value of largest size, and η is |Vxx − Vyy|/|Vzz|. In the methods other than HSE06, b and Vzz are from the principal values whose axes lie nearest to HSE06's. An atom's spin is the net spin, in electrons, of all the space that is nearer to it than to any other atom, so a vacancy's is shared among its neighbours. The parts by angular momentum are those within its PAW sphere, which misses much of a diffuse orbital and can take in some of a neighbour's. Places are in Å from the defect's middle. They and the axes are in the Cartesian frame of the primitive cell below. A small v is a vacancy.", "notes": ["In the search this charge was never the lowest, at any Fermi level in the gap, so it would be seen only out of equilibrium, as after light or irradiation."], "structure_in_HSE06": {"in_words": "One C lies 0.92 Å from a 2-fold site of O, with 1 C at 1.50 Å, 2 Si at 1.85 to 2.08 Å and 2 O at 2.23 to 2.41 Å. One C lies 0.30 Å from a 4-fold site of Si, with 3 O at 1.39 to 1.42 Å and 1 C at 1.50 Å. Those two atoms are 1.50 Å apart.", "atoms_as_element_x_y_z_spin": ["C 0.73 -0.13 0.08 0.82", "C -0.73 0.13 -0.08 0.01", "O -1.07 -0.81 -1.05 0.03", "O -1.06 1.43 -0.51 0.03", "O -1.44 -0.13 1.12 0.02", "Si 1.79 -0.06 1.59 0.03", "Si 0.43 -1.59 -1.37 -0.01"]}, "spin_on_all_atoms_by_element": {"HSE06": {"C": 0.83, "O": 0.14, "Si": 0.03}, "DD-PBE0": {"C": 0.84, "O": 0.13, "Si": 0.03}, "r²SCAN": {"C": 0.82, "O": 0.15, "Si": 0.03}, "PBEsol": {"C": 0.79, "O": 0.17, "Si": 0.04}}, "isotopes": {"¹³C": {"I": "1/2", "γ/2π_MHz/T": 10.708, "natural_abundance_percent": 1.07, "tests_on_radicals": {"with s-like spin": {"all_electron_a_in_HSE06_MHz": 288, "VASP's_error_percent": {"HSE06": 1, "r²SCAN": 9, "PBEsol": 5}}, "with pure p spin": {"all_electron_a_in_HSE06_MHz": 83.2, "VASP's_error_percent": {"HSE06": 5, "r²SCAN": 40, "PBEsol": 19}}, "VASP's_error_in_b_in_HSE06_percent": 3}}, "²⁹Si": {"I": "1/2", "γ/2π_MHz/T": -8.465, "natural_abundance_percent": 4.6832, "tests_on_radicals": {"with s-like spin": {"all_electron_a_in_HSE06_MHz": -416, "VASP's_error_percent": {"HSE06": 1, "r²SCAN": -5, "PBEsol": 2}}, "with pure p spin": {"all_electron_a_in_HSE06_MHz": -145, "VASP's_error_percent": {"HSE06": 3, "r²SCAN": -15, "PBEsol": 8}}, "VASP's_error_in_b_in_HSE06_percent": -1}}, "¹⁷O": {"I": "5/2", "γ/2π_MHz/T": -5.774, "Q_barn": -0.0256, "natural_abundance_percent": 0.038, "tests_on_radicals": {"with s-like spin": {"all_electron_a_in_HSE06_MHz": -275, "VASP's_error_percent": {"HSE06": 3, "r²SCAN": 15, "PBEsol": 6}}, "with pure p spin": {"all_electron_a_in_HSE06_MHz": -58.8, "VASP's_error_percent": {"HSE06": 5, "r²SCAN": 69, "PBEsol": 19}}, "VASP's_error_in_b_in_HSE06_percent": 2}}}, "about_the_shells": "No symmetry was imposed on the runs. The approximate point group has those of the crystal's operations that keep the nearby atoms within 0.07 Å (0.2 Å in a flexible network, if its bonds match), and the main spins and their couplings within 15%, in HSE06 or on a mesh if one was run. Spins and tensors are averaged over it, since the supercell and its k-point often have less symmetry than the defect. Where they split like nuclei by more than that, the group found is too low. A shell is the nuclei of one element that lie about as far from the defect's middle and whose principal values match within about 5% of the largest, by symmetry or by chance. Its values are their mean, and its place, neighbours and axis are those of one of them. Only the defect's own atoms, those with the most spin and the most strongly coupled are given, and none that lies nearly as close to the defect's image in the next cell. The values are for one frozen structure, whose spin can be gathered on fewer atoms than ESR finds. A real centre that hops or tunnels between like distortions shows their average, and one on another of the host's sites may differ.", "approximate_point_group": "C1", "shells": [{"nucleus": "¹³C", "count": 1, "role": "the defect's own and the one with the most spin in HSE06", "place_Å": "0.73 -0.13 0.08", "neighbours": "1 C at 1.50 Å and 2 Si at 1.85 to 2.08 Å", "spin_on_each_atom": {"HSE06": 0.822, "DD-PBE0": 0.839, "r²SCAN": 0.819, "PBEsol": 0.78}, "spin_in_its_sphere_in_HSE06": {"s": 0.028, "p": 0.403}, "isotropic_a_MHz": {"HSE06": 99.8, "DD-PBE0": 112, "r²SCAN": 157, "PBEsol": 78.9}, "core's_part_of_a_in_HSE06_MHz": -82.6, "axial_b_MHz": {"HSE06": 71.8, "DD-PBE0": 72.1, "r²SCAN": 73.3, "PBEsol": 68.1}, "principal_values_in_HSE06_MHz": [243, 28.8, 27.3], "axis_of_b_in_HSE06": "0.32 0.81 -0.49"}, {"nucleus": "¹³C", "count": 1, "role": "the defect's own", "place_Å": "-0.73 0.13 -0.08", "from_the_nearest_atom_with_the_most_spin_Å": 1.5, "neighbours": "3 O at 1.39 to 1.42 Å and 1 C at 1.50 Å", "spin_on_each_atom": {"HSE06": 0.008, "DD-PBE0": 0.006, "r²SCAN": 0.005, "PBEsol": 0.01}, "spin_in_its_sphere_in_HSE06": {"s": -0.004, "p": -0.012}, "isotropic_a_MHz": {"HSE06": -30.2, "DD-PBE0": -33.6, "r²SCAN": -28.9, "PBEsol": -27.3}, "core's_part_of_a_in_HSE06_MHz": 2.13, "axial_b_MHz": {"HSE06": 1.6, "DD-PBE0": 1.55, "r²SCAN": 1.63, "PBEsol": 1.59}, "principal_values_in_HSE06_MHz": [-33.1, -30.6, -27.0], "axis_of_b_in_HSE06": "0.69 -0.64 0.33"}, {"nucleus": "²⁹Si", "count": 1, "place_Å": "1.79 -0.06 1.59", "from_the_nearest_atom_with_the_most_spin_Å": 1.85, "neighbours": "3 O at 1.63 to 1.66 Å and 1 C at 1.85 Å", "spin_on_each_atom": {"HSE06": 0.029, "DD-PBE0": 0.027, "r²SCAN": 0.025, "PBEsol": 0.032}, "spin_in_its_sphere_in_HSE06": {"s": -0.005, "d": 0.011}, "isotropic_a_MHz": {"HSE06": 46.6, "DD-PBE0": 52.2, "r²SCAN": 47.5, "PBEsol": 40.5}, "axial_b_MHz": {"HSE06": -3.34, "DD-PBE0": -3.35, "r²SCAN": -3.35, "PBEsol": -3.36}, "principal_values_in_HSE06_MHz": [51.2, 48.8, 39.9], "axis_of_b_in_HSE06": "0.56 0.82 0.11"}, {"nucleus": "¹⁷O", "count": 1, "place_Å": "-1.06 1.43 -0.51", "from_the_nearest_atom_with_the_most_spin_Å": 2.45, "neighbours": "1 C at 1.41 Å and 1 Si at 1.62 Å", "spin_on_each_atom": {"HSE06": 0.025, "DD-PBE0": 0.024, "r²SCAN": 0.027, "PBEsol": 0.029}, "spin_in_its_sphere_in_HSE06": {"s": 0.003, "p": 0.017}, "isotropic_a_MHz": {"HSE06": -23.6, "DD-PBE0": -24.1, "r²SCAN": -25.0, "PBEsol": -23.1}, "core's_part_of_a_in_HSE06_MHz": 2.56, "axial_b_MHz": {"HSE06": -3.97, "DD-PBE0": -3.79, "r²SCAN": -4.33, "PBEsol": -4.43}, "principal_values_in_HSE06_MHz": [-31.6, -19.8, -19.6], "axis_of_b_in_HSE06": "0.92 -0.39 0.04", "quadrupole_coupling_eQVzz/h_MHz": {"HSE06": -9.93, "DD-PBE0": -10.1, "r²SCAN": -9.7, "PBEsol": -9.45}, "η_in_HSE06": 0.21}, {"nucleus": "²⁹Si", "count": 1, "place_Å": "0.43 -1.59 -1.37", "from_the_nearest_atom_with_the_most_spin_Å": 2.08, "neighbours": "4 O at 1.65 to 1.75 Å and 1 C at 2.08 Å", "spin_on_each_atom": {"HSE06": -0.006, "DD-PBE0": -0.007, "r²SCAN": -0.007, "PBEsol": -0.004}, "spin_in_its_sphere_in_HSE06": {"s": -0.003, "p": -0.006}, "isotropic_a_MHz": {"HSE06": 29.2, "DD-PBE0": 31.3, "r²SCAN": 29.4, "PBEsol": 27.4}, "axial_b_MHz": {"HSE06": 0.98, "DD-PBE0": 1.11, "r²SCAN": 1.04, "PBEsol": 0.77}, "principal_values_in_HSE06_MHz": [31.1, 28.5, 27.8], "axis_of_b_in_HSE06": "0.63 0.76 0.18"}, {"nucleus": "¹⁷O", "count": 1, "place_Å": "-1.44 -0.13 1.12", "from_the_nearest_atom_with_the_most_spin_Å": 2.41, "neighbours": "1 C at 1.42 Å and 1 Si at 1.61 Å", "spin_on_each_atom": {"HSE06": 0.018, "DD-PBE0": 0.017, "r²SCAN": 0.019, "PBEsol": 0.021}, "spin_in_its_sphere_in_HSE06": {"s": 0.003, "p": 0.011}, "isotropic_a_MHz": {"HSE06": -25.3, "DD-PBE0": -25.6, "r²SCAN": -25.9, "PBEsol": -24.8}, "core's_part_of_a_in_HSE06_MHz": 1.43, "axial_b_MHz": {"HSE06": -2.76, "DD-PBE0": -2.67, "r²SCAN": -3.01, "PBEsol": -2.99}, "principal_values_in_HSE06_MHz": [-30.9, -22.8, -22.4], "axis_of_b_in_HSE06": "0.92 -0.34 -0.18", "quadrupole_coupling_eQVzz/h_MHz": {"HSE06": -9.97, "DD-PBE0": -10.1, "r²SCAN": -9.76, "PBEsol": -9.51}, "η_in_HSE06": 0.24}, {"nucleus": "¹⁷O", "count": 1, "place_Å": "1.45 -1.34 2.54", "from_the_nearest_atom_with_the_most_spin_Å": 2.84, "neighbours": "2 Si at 1.60 to 1.63 Å", "spin_on_each_atom": {"HSE06": 0.023, "DD-PBE0": 0.021, "r²SCAN": 0.025, "PBEsol": 0.026}, "spin_in_its_sphere_in_HSE06": {"s": 0.002, "p": 0.016}, "isotropic_a_MHz": {"HSE06": -14.5, "DD-PBE0": -15.0, "r²SCAN": -15.9, "PBEsol": -13.5}, "core's_part_of_a_in_HSE06_MHz": 2.58, "axial_b_MHz": {"HSE06": -3.69, "DD-PBE0": -3.5, "r²SCAN": -4.11, "PBEsol": -4.11}, "principal_values_in_HSE06_MHz": [-21.9, -10.9, -10.8], "axis_of_b_in_HSE06": "0.50 -0.21 0.84", "quadrupole_coupling_eQVzz/h_MHz": {"HSE06": -5.37, "DD-PBE0": -5.48, "r²SCAN": -5.11, "PBEsol": -5.06}, "η_in_HSE06": 0.22}, {"nucleus": "¹⁷O", "count": 1, "place_Å": "1.29 -2.67 -0.47", "from_the_nearest_atom_with_the_most_spin_Å": 2.66, "neighbours": "2 Si at 1.58 to 1.65 Å", "spin_on_each_atom": {"HSE06": 0.016, "DD-PBE0": 0.015, "r²SCAN": 0.017, "PBEsol": 0.02}, "spin_in_its_sphere_in_HSE06": {"s": 0.001, "p": 0.01}, "isotropic_a_MHz": {"HSE06": -11.0, "DD-PBE0": -10.9, "r²SCAN": -11.9, "PBEsol": -11.1}, "core's_part_of_a_in_HSE06_MHz": 1.61, "axial_b_MHz": {"HSE06": -2.64, "DD-PBE0": -2.47, "r²SCAN": -2.99, "PBEsol": -3.07}, "principal_values_in_HSE06_MHz": [-16.3, -8.42, -8.37], "axis_of_b_in_HSE06": "-0.32 0.75 0.58", "quadrupole_coupling_eQVzz/h_MHz": {"HSE06": -5.89, "DD-PBE0": -5.99, "r²SCAN": -5.63, "PBEsol": -5.56}, "η_in_HSE06": 0.27}], "agreement_between_methods": {"about": "Each is against HSE06. The overlap is 1 − Σ|s − s′|/Σ(|s| + |s′|) over all atoms, and is 1 where their spins are the same. The counts and the mean are over the shells above that have a principal value of 5 MHz or more in HSE06, and the mean is of the changes' sizes, in the principal value whose axis lies nearest to that of HSE06's largest.", "DD-PBE0": {"overlap_of_the_atoms'_spins": 0.98, "shells_with_the_same_sign_of_a": "8 of 8", "same_strongest_shell": true, "mean_change_in_the_largest_principal_value_percent": 5}, "r²SCAN": {"overlap_of_the_atoms'_spins": 0.99, "shells_with_the_same_sign_of_a": "8 of 8", "same_strongest_shell": true, "mean_change_in_the_largest_principal_value_percent": 8}, "PBEsol": {"overlap_of_the_atoms'_spins": 0.96, "shells_with_the_same_sign_of_a": "8 of 8", "same_strongest_shell": true, "mean_change_in_the_largest_principal_value_percent": 6}}, "host_crystal": {"space_group": "P3_221", "primitive_cell_Å": ["4.9192 0.0000 0.0000", "-2.4596 4.2602 0.0000", "0.0000 0.0000 5.4160"], "supercell_matrix": [[-2, 1, 0], [-2, -3, 0], [2, 1, 2]], "nearest_image_Å": 13}, "run_times": ["a rough start in PBEsol or PBEsol+U, an HSE06 relaxation, and the couplings in HSE06 and then in the three other methods, in VASP (144 atoms): 4,709 s on 16 vCPUs (AMD EPYC)."]}